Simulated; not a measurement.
{"formula": "Rb2PaNp2Se6", "space_group": "C2/m", "property": "relaxed structure and formation energy", "method": {"name": "r²SCAN+rVV10", "program": "dft", "known_error": "On compounds of Pa to Cm in our tests, with or without rVV10, it missed over 50 measured formation enthalpies by 0.07 to 0.08 eV per atom and 147 volumes by 2.2% on average."}, "notes": ["A learned potential took the relaxation's first steps, and DFT finished it. No distortion of lower symmetry was looked for, except any that an order of spins or orbitals brings, so the crystal may be unstable against one.", "The values with spin–orbit coupling rest on a further run, with no atom moved and the spins started along c. All the others leave it out. With Pa to Cm we haven't tested the coupling's effect on the formation energy against measurement, and it can differ much between functionals and between programs.", "The hull is built from a list of measured and predicted phases of these elements, in the same method. Most of those were relaxed by a learned potential and then loosely by DFT, which in a few left the potential's cell as it was.", "In our tests the cohesive energies of Th to Cm missed by up to 1 eV per atom.", "A label such as Se1 counts that element's sites, in the structure's order.", "The formation energy is relative to bcc Rb, tetragonal Pa, α-Np and trigonal Se.", "Our list of phases has no other structure of this formula, so none was compared.", "Few compounds of Pa have been made, so a missing competing phase is likelier than usual.", "A partly filled 5f shell has several states in r²SCAN, and a calculation can end in one that is up to 0.1 eV per atom above the lowest, with another gap and another ranking of the magnetic orders.", "The moments on protactinium and neptunium are the spins alone, without the orbital moment, which opposes the spin and is usually as large or larger. The real moments on protactinium and neptunium, and their order, may be quite different, or they may vanish.", "Protactinium and neptunium have no stable isotopes, so this crystal is radioactive.", "With spin–orbit coupling a gap in r²SCAN+rVV10 is usually too narrow, so it needn't be nearer the real one than the gap without.", "r²SCAN+rVV10 can choose the wrong magnetic order, or give one to a crystal that really has none."], "caution": "Some of these results are doubtful; see the notes after them.", "structure": {"cell": {"a": 7.392, "b": 12.756, "c": 8.399, "beta": 107.14}, "sites": [["Rb", "4g", 0, 0.1687, 0], ["Pa", "2c", 0, 0, 0.5], ["Np", "4h", 0, 0.3336, 0.5], ["Se", "4i", 0.2571, 0, 0.3028], ["Se", "8j", 0.2296, 0.1635, 0.6972]], "relaxed_in": "r²SCAN+rVV10", "before_relaxation": {"source": "a calculated one from the Alexandria database", "space_group": "C2/m", "cell": {"a": 7.297, "b": 12.608, "c": 8.572, "beta": 106.65}, "sites": [["Rb", "4g", 0, 0.1683, 0], ["Pa", "2c", 0, 0, 0.5], ["Np", "4h", 0, 0.3337, 0.5], ["Se", "4i", 0.2613, 0, 0.3073], ["Se", "8j", 0.2282, 0.1635, 0.6926]]}}, "values": {"formation_energy_eV_per_atom": -1.746, "energy_above_hull_meV_per_atom": 15, "cohesive_energy_eV_per_atom": 4.89, "band_gap_eV": 0.67, "gap_is_direct": true, "least_direct_gap_eV": 0.67, "density_g_per_cm3": 5.92, "volume_Å3_per_atom": 34.4, "magnetic_order": "ferromagnetic", "kind_of_order_is_decided_in_this_method": false, "net_moment_μB_per_formula_unit": 9.0, "formation_energy_with_spin_orbit_eV_per_atom": -1.709, "band_gap_with_spin_orbit_eV": 0.5, "dimensions_of_bonding": 3, "is_polar": false, "nearest_neighbours_Å": {"Pa–Se": 2.87, "Np–Se": 2.95, "Rb–Se": 3.44}, "neighbours": {"Rb": "6 Se (2 at 3.44, 2 at 3.45 and 2 at 3.47 Å) [RbSe₆ octahedron, angles 74 to 104°]", "Pa": "6 Se (2 at 2.87 and 4 at 2.88 Å) [PaSe₆ octahedron]", "Np": "6 Se at 2.95 Å [NpSe₆ octahedron, angles 85 to 94°]", "Se1": "1 Pa at 2.87 Å, 2 Np at 2.95 Å and 2 Rb at 3.44 Å", "Se2": "1 Pa at 2.88 Å, 2 Np at 2.95 Å and 2 Rb at 3.45 and 3.47 Å"}, "lowest_mixture_of_other_formulas": [{"formula": "RbNpSe2", "space_group": "R-3m", "share_of_atoms": 0.485, "formation_energy_eV_per_atom": -1.794, "structure_is_from": "Alexandria"}, {"formula": "Rb2Pa2Se5", "space_group": "Cmce", "share_of_atoms": 0.273, "formation_energy_eV_per_atom": -1.65, "structure_is_from": "Alexandria"}, {"formula": "PaNp2Se5", "space_group": "Pnma", "share_of_atoms": 0.242, "formation_energy_eV_per_atom": -1.817, "structure_is_from": "Alexandria"}], "energy_above_that_mixture_meV_per_atom": 15}, "notes_on_the_results": {"notes": ["Through its 6 Se, Pa shares edges with 6 Np. Through its 6 Se, Np shares edges with 3 Pa and 3 Np. That count leaves out Rb.", "The relaxed crystal is itself among the listed phases, one from Alexandria.", "The magnetic order is undecided, since the lowest states are too close to rank with confidence.", "The gap depends on the order: in r²SCAN+rVV10 and on the same k-points, another state, with opposed spins and no net moment, has a gap that is 0.05 eV wider.", "The band gap is direct, at the zone-boundary point k = (0, 1, 0). Both edges of the gap belong to the majority spin. The valence bands are as high at Γ, to within 0.01 eV. r²SCAN puts the filled 5f levels of protactinium and neptunium too high and the empty ones too low, so the real gap may be much wider than r²SCAN's. Here k is in the reciprocal axes of the conventional cell.", "Spin–orbit coupling changes the gap by at most a third, and on average narrows the direct gaps by under a third of the least one, so the bands are taken not to be inverted by it.", "A run with spin–orbit coupling can settle in several states, so it was started both afresh and from the saved density of a run without the coupling. The start from the density gives the values with the coupling, since it ended 99 meV per Pa or Np atom below the fresh start, which had a gap of 0.50 eV. These starts can't rule out a still lower state. Each run that read the density was on the DFT code, and its time includes a repeat of the run that saved it."]}, "run_times": {"relaxation_and_ground_state": ["The learned potential PET-OMat, first guess at the structure, which DFT may not use (11 atoms): 8 s on 4 vCPUs (AMD EPYC).", "r²SCAN+rVV10 single point (11 atoms, 24 k-points, spin-polarised): 3.8 min on 4 vCPUs (Intel Xeon).", "r²SCAN+rVV10 single point, 22 runs (spin-polarised): from 30 s (22 atoms, 32 k-points, light settings) to 7.4 min (44 atoms, 16 k-points, light settings) on 16 vCPUs, summing to 42 min.", "r²SCAN+rVV10 relaxation (11 atoms, 48 k-points, spin-polarised, 6 steps): 4.1 min on 16 vCPUs (Intel Xeon).", "r²SCAN+rVV10 single point with band energies, 3 runs (11 atoms, spin-polarised): from 1.8 min (100 k-points, bands at 14 k-points) to 3.2 min (100 k-points, bands at 138 k-points) on 16 vCPUs (Intel Xeon), summing to 6.8 min.", "r²SCAN+rVV10+SOC single point with band energies, 2 runs (11 atoms, 32 k-points): 2.3 min (bands at 15 k-points) and 24 min (with a search for the band edges over many further k-points) on 16 vCPUs.", "r²SCAN+rVV10+SOC single point with band energies, 2 runs (11 atoms, 32 k-points): 14 min (bands at 15 k-points) and 71 min (with a search for the band edges over many further k-points) on 4 vCPUs (Intel Xeon).", "Together these used 27 vCPU-hours."]}}